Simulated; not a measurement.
{"formula": "NiPt2Cu4", "space_group": "P1", "property": "plasma frequency and Fermi velocity", "method": {"name": "r²SCAN", "program": "The DFT code and BoltzTraP2 26.3.1", "known_error": "In our tests on 28 metals, its plasma frequencies missed the measured ones by 13% in the median and were mostly too high, most of all in the magnets Fe and FeSn, at 1.7 and 2.6 times the measured."}, "notes": ["BoltzTraP2 interpolated the bands from 4694 irreducible k-points. The sums over the Fermi surface are at 300 K, without spin–orbit coupling. The plasma frequency is Drude's, unscreened. All electrons are taken to have one mean free path λ, which isn't calculated. Correlations that make electrons heavier are left out.", "These are the figures of the magnetic order that is given, and can change much with that order.", "The remaining notes are on the crystal's structure and ground state.", "r²SCAN can give a metal moments that are too large, or that the real one lacks, and can choose the wrong order."], "caution": "The crystal's structure or ground state is in some doubt; see the notes after the results.", "values": {"plasma_frequency_eV": 3.14, "rms_fermi_velocity_1e5_m_per_s": 2.83, "resistivity_times_mean_free_path_1e-16_ohm_m2": 18.1, "lowest_plasma_frequency_eV": 2.87, "highest_plasma_frequency_eV": 3.39, "resistivity_times_mean_free_path_along_best_axis_1e-16_ohm_m2": 15.0, "resistivity_times_mean_free_path_along_worst_axis_1e-16_ohm_m2": 22.4, "spin_polarisation_of_current_percent": 51}, "structure": {"cell": {"a": 5.062, "b": 6.181, "c": 6.755, "alpha": 64.25, "beta": 69.33, "gamma": 74.34}, "sites": [["Ni", "1a", 0, 0, 0], ["Ni", "1a", 0.1919, 0.7586, 0.5477], ["Pt", "1a", 0.1423, 0.5805, 0.2736], ["Pt", "1a", 0.6091, 0.4756, 0.4058], ["Pt", "1a", 0.7645, 0.0296, 0.6969], ["Pt", "1a", 0.8597, 0.4242, 0.7267], ["Cu", "1a", 0.0505, 0.1797, 0.2581], ["Cu", "1a", 0.2861, 0.1291, 0.5731], ["Cu", "1a", 0.3288, 0.3267, 0.8449], ["Cu", "1a", 0.4179, 0.7157, 0.8503], ["Cu", "1a", 0.4734, 0.9081, 0.1219], ["Cu", "1a", 0.5671, 0.2752, 0.1471], ["Cu", "1a", 0.7063, 0.8622, 0.424], ["Cu", "1a", 0.9086, 0.6125, 0.9782]], "relaxed_in": "r²SCAN", "starting_structure": "a calculated one from the Alexandria database"}, "ground_state": {"method": "r²SCAN", "program": "dft", "energy_above_hull_meV_per_atom": 81, "magnetic_order": "ferromagnetic", "kind_of_order_is_decided_in_this_method": false}, "notes_on_the_results": {"notes": ["The plasma frequency is 3.39 eV at 16° from a, 3.14 normal to the ab plane and 2.87 at 14° from [1−10], with a root mean square of 3.14.", "The resistivity times λ is 15.0 × 10⁻¹⁶ Ω m² at 19° from a, 18.4 at 9° from the normal to the ab plane and 22.4 at 13° from [1−10], with a harmonic mean of 18.1.", "The mean plasma frequency is 2.73 eV for the majority spin and 1.56 eV for the minority spin, which add in squares. In these sums the two spins have 0.17 and 0.43 states per eV and atom, with root-mean-square velocities of 4.63 and 1.65 × 10⁵ m/s. With one relaxation time, the current's spin polarisation is 51%, in favour of the majority spin.", "The remaining notes are on the crystal's structure and ground state.", "The magnetic order is undecided, since the lowest states are too close to rank with confidence."]}, "run_times": {"this_property": ["r²SCAN single point with band energies, 31 runs (14 atoms, 576 k-points, spin-polarised): from 2.3 min (bands at 160 k-points) to 6.3 min (bands at 313 k-points) on 16 vCPUs (Intel Xeon), summing to 2.2 h.", "BoltzTraP2, band interpolation and Boltzmann transport, 3 runs (14 atoms, 16 bands): from 9 s (221 irreducible k-points) to 26 s (1,768 irreducible k-points) on 4 vCPUs (AMD EPYC), summing to 47 s.", "BoltzTraP2, band interpolation and Boltzmann transport (14 atoms, 16 bands, 4,694 irreducible k-points): 51 s on 32 vCPUs (Intel Xeon).", "Together these used 36 vCPU-hours."]}}